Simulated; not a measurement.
{"formula": "ScIr3Si7", "space_group": "R-3c", "property": "phonon spectrum", "method": {"name": "harmonic phonons by finite displacements in r²SCAN", "program": "The DFT code for the forces and phonopy 4.13 for the interpolation, with our own scripts for the force constants and sums", "known_error": "In our tests on crystals that r²SCAN makes metals without moments, the entropy at 298 K was typically 2% from the measured one and at worst 13% too low (13 crystals), the highest optical frequency at Γ, without any longitudinal shift, typically 4% and at worst 14% (14), and the zone's boundary wasn't tested."}, "notes": ["The force constants are from frozen waves at 4 distinct wavevectors, on a superlattice that is at least 15 Å across.", "The electrons are smeared by 0.15 eV, which weakens any anomaly that comes from the Fermi surface.", "The sums over the modes are given whether or not the crystal survives to each temperature, and leave out anharmonicity, thermal expansion and the electrons' part.", "The k-points can move a metal's low modes far: in our tests a denser mesh raised one by half in one metal, and made a large imaginary one real in another.", "An instability that the Fermi surface causes between the calculated wavevectors could be missed, as could a weak one to a uniform strain.", "The Debye temperature is that of a Debye spectrum with the same mean frequency, and can lie far from the usual one, which rests on the sound waves.", "The dispersion's lines are in the reciprocal axes of the conventional cell, and run from Γ up to the wave that doubles the primitive cell. A point with * is interpolated, which is least sure for the lowest branches, and can make a real mode imaginary.", "Wavevectors q are in the reciprocal axes of the conventional cell.", "The values leave out spin–orbit coupling."], "caution": "Some of these results are doubtful; see the notes after them.", "structure": {"cell": {"a": 7.522, "c": 19.907}, "sites": [["Sc", "6b", 0, 0, 0], ["Ir", "18e", 0.3238, 0, 0.25], ["Si", "6a", 0, 0, 0.25], ["Si", "36f", 0.0119, 0.2011, 0.1376]], "relaxed_in": "r²SCAN", "starting_structure": "a measured one from the Crystallography Open Database"}, "values": {"has_imaginary_modes": false, "highest_frequency_cm-1": 471, "optical_frequencies_at_gamma_cm-1": [124, 124, 124, 124, 134, 134, 138, 138, 141, 141, 144, 155, 157, 157, 158, 160, 164, 164, 168, 168, 171, 178, 188, 188, 196, 200, 200, 221, 221, 222, 222, 291, 296, 307, 315, 317, 317, 319, 319, 334, 334, 340, 340, 353, 367, 368, 368, 371, 371, 372, 383, 383, 384, 394, 397, 404, 415, 423, 423, 448, 448, 454, 454], "frequencies_at_zone_boundary_cm-1": {"q = (0, 0, 3/2)": [90, 90, 90, 90, 130, 130, 130, 130, 134, 134, 141, 141, 146, 146, 146, 146, 157, 157, 157, 157, 169, 169, 170, 170, 197, 197, 197, 197, 220, 220, 220, 220, 224, 224, 294, 294, 309, 309, 314, 314, 314, 314, 337, 337, 337, 337, 359, 359, 374, 374, 374, 374, 383, 383, 394, 394, 394, 394, 398, 398, 413, 413, 460, 460, 460, 460], "q = (0, 1/2, 1)": [91, 97, 105, 107, 120, 123, 124, 130, 130, 132, 138, 138, 138, 139, 148, 149, 151, 154, 160, 164, 165, 172, 173, 175, 180, 183, 198, 198, 214, 218, 220, 224, 227, 244, 298, 303, 304, 309, 318, 319, 320, 321, 328, 344, 345, 345, 352, 354, 359, 362, 371, 374, 375, 384, 386, 395, 395, 400, 403, 408, 417, 426, 439, 457, 467, 471], "q = (1/2, 0, 1/2)": [94, 94, 99, 99, 124, 124, 128, 128, 132, 132, 137, 137, 140, 140, 145, 145, 150, 150, 167, 167, 168, 168, 173, 173, 187, 187, 190, 190, 203, 203, 227, 227, 236, 236, 304, 304, 306, 306, 316, 316, 321, 321, 337, 337, 341, 341, 354, 354, 361, 361, 380, 380, 384, 384, 387, 387, 399, 399, 406, 406, 420, 420, 452, 452, 460, 460]}, "dispersion_cm-1": {"(ζ, 0, 0)": {"ζ = 0": [0, 0, 0, 124, 124, 124, 124, 134, 134, 138, 138, 141, 141, 144, 155, 157, 157, 158, 160, 164, 164, 167, 168, 171, 178, 188, 188, 196, 200, 200, 221, 221, 222, 222, 291, 296, 307, 315, 317, 317, 319, 319, 334, 334, 340, 340, 353, 367, 368, 368, 371, 371, 372, 383, 383, 385, 394, 397, 404, 415, 423, 423, 448, 448, 454, 454], "ζ = 3/4*": [75, 81, 111, 116, 116, 120, 125, 126, 133, 134, 136, 141, 141, 143, 148, 149, 152, 157, 161, 165, 167, 170, 171, 173, 186, 192, 197, 201, 206, 212, 223, 225, 227, 232, 295, 301, 305, 310, 314, 315, 318, 323, 332, 337, 339, 343, 355, 355, 365, 371, 376, 377, 381, 383, 385, 388, 397, 400, 404, 406, 410, 425, 451, 455, 459, 466], "ζ = 3/2": [91, 97, 105, 107, 120, 123, 124, 130, 130, 132, 138, 138, 138, 139, 148, 149, 151, 154, 160, 164, 165, 172, 173, 175, 180, 183, 198, 198, 214, 218, 220, 224, 227, 244, 298, 303, 304, 309, 318, 319, 320, 321, 328, 344, 345, 345, 352, 354, 359, 362, 371, 374, 375, 384, 386, 395, 395, 400, 403, 408, 417, 426, 439, 457, 467, 471]}, "(ζ, ζ, 0)": {"ζ = 0": [0, 0, 0, 124, 124, 124, 124, 134, 134, 138, 138, 141, 141, 144, 155, 157, 157, 158, 160, 164, 164, 167, 168, 171, 178, 188, 188, 196, 200, 200, 221, 221, 222, 222, 291, 296, 307, 315, 317, 317, 319, 319, 334, 334, 340, 340, 353, 367, 368, 368, 371, 371, 372, 383, 383, 385, 394, 397, 404, 415, 423, 423, 448, 448, 454, 454], "ζ = 1/3*": [94, 102, 107, 110, 113, 117, 123, 130, 131, 132, 136, 138, 140, 143, 143, 149, 154, 158, 161, 164, 167, 168, 169, 173, 184, 186, 193, 193, 202, 212, 225, 228, 235, 241, 303, 303, 304, 308, 313, 319, 323, 327, 328, 336, 343, 344, 354, 357, 357, 359, 374, 379, 380, 384, 386, 390, 398, 400, 407, 411, 418, 419, 447, 450, 465, 467], "ζ = 1/2": [91, 97, 105, 107, 120, 123, 124, 130, 130, 132, 138, 138, 138, 139, 148, 149, 151, 154, 160, 164, 165, 172, 173, 175, 180, 183, 198, 198, 214, 218, 220, 224, 227, 244, 298, 303, 304, 309, 318, 319, 320, 321, 328, 344, 345, 345, 352, 354, 359, 362, 371, 374, 375, 384, 386, 395, 395, 400, 403, 408, 417, 426, 439, 457, 467, 471]}, "(0, 0, ζ)": {"ζ = 0": [0, 0, 0, 124, 124, 124, 124, 134, 134, 138, 138, 141, 141, 144, 155, 157, 157, 158, 160, 164, 164, 167, 168, 171, 178, 188, 188, 196, 200, 200, 221, 221, 222, 222, 291, 296, 307, 315, 317, 317, 319, 319, 334, 334, 340, 340, 353, 367, 368, 368, 371, 371, 372, 383, 383, 385, 394, 397, 404, 415, 423, 423, 448, 448, 454, 454], "ζ = 3/4*": [50, 50, 78, 115, 115, 126, 126, 133, 133, 140, 141, 141, 145, 147, 147, 154, 154, 160, 162, 162, 162, 169, 171, 176, 188, 188, 203, 204, 204, 208, 218, 218, 222, 222, 291, 300, 302, 312, 312, 315, 324, 324, 328, 328, 342, 342, 351, 368, 369, 369, 375, 376, 376, 383, 383, 385, 395, 397, 407, 413, 413, 417, 454, 454, 458, 458], "ζ = 3/2": [90, 90, 90, 90, 130, 130, 130, 130, 134, 134, 141, 141, 146, 146, 146, 146, 157, 157, 157, 157, 169, 169, 170, 170, 197, 197, 197, 197, 220, 220, 220, 220, 224, 224, 294, 294, 309, 309, 314, 314, 314, 314, 337, 337, 337, 337, 359, 359, 374, 374, 374, 374, 383, 383, 394, 394, 394, 394, 398, 398, 413, 413, 460, 460, 460, 460]}}, "density_of_states": {"bin_width_cm-1": 25, "percent_of_modes": [0, 0, 1, 2, 7, 14, 12, 6, 5, 4, 0, 2, 10, 6, 7, 10, 6, 2, 5]}, "mean_frequency_cm-1": 261, "mean_frequency_by_element_cm-1": {"Sc": 160, "Ir": 154, "Si": 322}, "debye_temperature_of_the_mean_frequency_K": 501, "widest_gap_cm-1": 47, "branch_groups": [{"branches": 34, "range_cm-1": [0, 244], "kinetic_energy_percent": {"Ir": 50, "Si": 33, "Sc": 17}}, {"branches": 32, "range_cm-1": [291, 471], "kinetic_energy_percent": {"Si": 96}}], "zero_point_energy_meV_per_atom": 48.6, "vibrational_free_energy_meV_per_atom": {"50 K": 48, "100 K": 47, "200 K": 35, "298 K": 15, "600 K": -87, "1000 K": -280}, "vibrational_entropy_J_per_K_mol_atoms": {"50 K": 1.2, "100 K": 5.7, "200 K": 15.8, "298 K": 23.8, "600 K": 39.9, "1000 K": 52.3}, "isochoric_heat_capacity_J_per_K_mol_atoms": {"50 K": 3.4, "100 K": 10.3, "200 K": 18.4, "298 K": 21.5, "600 K": 24.0, "1000 K": 24.6}, "isochoric_specific_heat_at_298_K_J_per_g_K": 0.289, "mean_on_site_force_constant_N_per_m": {"Sc": 74, "Ir": 312, "Si": 185}, "rms_displacement_along_one_axis_at_298_K_Å": {"Sc": 0.087, "Ir": 0.049, "Si": 0.067}, "rms_displacement_along_one_axis_at_0_K_Å": {"Sc": 0.05, "Ir": 0.025, "Si": 0.046}, "rms_displacement_by_axis_at_298_K_Å": {"Sc": {"c": 0.079, "perpendicular to c": 0.091}, "Ir": {"c": 0.049, "perpendicular to c": 0.049}, "Si": {"c": 0.067, "perpendicular to c": 0.066}}}, "ground_state": {"method": "r²SCAN", "program": "dft", "energy_above_hull_meV_per_atom": 0, "magnetic_order": "none"}, "notes_on_the_results": {"notes": ["The zone's boundary is listed only where a wave doubles the cell. The softest mode there has 74% of its kinetic energy on Ir and 19% on Si, and moves the atoms mostly perpendicular to c.", "It's calculated as a metal, without LO–TO splitting, so if the real crystal has a gap, the top of each band of modes may be too low."]}, "run_times": {"this_property": ["r²SCAN single point, 57 runs: from 20 s (22 atoms, 400 k-points) to 4.7 min (44 atoms, 200 k-points) on 16 vCPUs, summing to 2.4 h.", "phonopy, phonon spectrum and thermal properties from given force constants (22 atoms): 2 s on 4 vCPUs (Intel Xeon).", "phonopy, phonon density of states from given force constants (22 atoms): 2 s on 4 vCPUs (Intel Xeon).", "phonopy, phonon dispersion from given force constants (22 atoms): 1 s on 4 vCPUs (Intel Xeon).", "Together these used 38 vCPU-hours."]}}